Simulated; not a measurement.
{"formula": "RhSF", "space_group": "P3m1", "property": "refractive index and optical absorption", "method": {"name": "r²SCAN+rVV10 by independent particles, moved to HSE06's gap, without excitons, local fields, phonons or spin–orbit coupling", "program": "dft", "known_error": "In our tests on 54 crystals with direct gaps over 1.2 eV, it missed the refractive index measured below the gap by 3% on average, while Abbe numbers were about a quarter too high, and absorption near the edge was often only half the measured."}, "notes": ["Local fields would lower the index and the absorption most for light polarised perpendicular to its layers. In our tests on four layered semiconductors, that index less the one within the layers was 0.2 to 0.6 too high, so a large birefringence may be half the real one, and a small one many times too small or of the wrong sign.", "The onsets share the error of HSE06's gap. In our tests on 13 compounds of Ru, Rh or Os without moments, to which it gave under 2.3 eV, HSE06's gap was always wider than the measured one, by 0.35 eV on average.", "The remaining notes are on the crystal's structure and ground state.", "In our tests on compounds of Rh, Ir, Pd, Pt or Au with oxygen or a halogen, the gap in r²SCAN+rVV10 was typically 30 to 50% narrower than HSE06's, which may itself be too wide."], "caution": "Some of these results are doubtful; see the notes after them.", "structure": {"cell": {"a": 3.276, "c": 4.817}, "sites": [["Rh", "1a", 0, 0, 0], ["S", "1b", "1/3", "2/3", 0.2467], ["F", "1c", "2/3", "1/3", 0.7524]], "relaxed_in": "r²SCAN+rVV10", "starting_structure": "a guess, made by putting other elements into another crystal's structure, and relaxing or resizing it with learned potentials"}, "values": {"refractive_index_at_long_wavelengths": 2.82, "electronic_permittivity": 7.95, "refractive_index_at_589_nm": 3.11, "refractive_index_at_589_nm_by_polarisation": {"across c": 3.41, "along c": 2.39}, "birefringence_at_long_wavelengths": 0.782, "birefringence_at_589_nm": 1.02, "abbe_number": null, "onset_of_direct_absorption_at_1_per_μm_eV": 3.05, "onset_above_band_gap_eV": 1.0, "onset_of_direct_absorption_at_10_per_μm_eV": 3.19, "direct_absorption_at_589_nm_per_μm": 0, "efficiency_of_an_ideal_solar_cell_0.5_μm_thick_by_direct_absorption_percent": 2.5}, "ground_state": {"method": "r²SCAN+rVV10", "program": "dft", "energy_above_hull_meV_per_atom": 0, "magnetic_order": "none"}, "notes_on_the_results": {"notes": ["Every transition is moved up by 1.04 eV, which makes the least direct gap 3.01 eV, as in HSE06. The band gap in HSE06 is 2.05 eV, and without phonons nothing is absorbed between the two.", "The transition across r²SCAN+rVV10's least direct gap, at K, is weak: its Kane energy 2|p|²/m is 0.09 eV, as a mean over polarisations (0.13 across c and 0.00 along c). The first transition at that point whose mean Kane energy is 1 eV or more lies 1.56 eV higher.", "Some polarisation reaches 1 per μm at 3.04 eV, and at 3.13 eV all of them do, a spread of 0.09 eV. By axis, it is first reached at 3.04 eV across c and 3.13 eV along c.", "Up to 10 eV, the mean ε₂, smoothed, has 5 peaks, of which the lowest in energy and the most prominent are 16 at 3.6 eV, 17 at 4.3 eV, 7.1 at 6.8 eV and 11 at 7.6 eV.", "The mean index rises by 0.2995 from 656 to 486 nm, for an Abbe number of 7.1, which doesn't count, since with phonons the crystal would absorb some of that light across its indirect gap.", "Sunlight (AM1.5G) offers 13.6 mA/cm² above the band gap of 2.05 eV, of which a film 500 nm thick on a mirror, with no reflection at its front, absorbs 1.6 by direct transitions. With only the radiative loss of a perfect absorber with that gap, a film's efficiency would be 2.5%. With so indirect a gap a real film also absorbs with a phonon's help, as silicon does, and could be far more efficient.", "Spin–orbit coupling, which is left out, narrows the band gap by 0.07 eV, and may move the onsets by as much."]}, "run_times": {"this_property": ["HSE06 single point with band energies (3 atoms, 384 k-points, bands at 3 k-points): 12 s on 16 vCPUs (AMD EPYC).", "r²SCAN+rVV10 single point with independent-particle optics, 2 runs (3 atoms, 450 k-points): 8 s (1 k-point for the optics, 11 empty bands) and 24 s (16 empty bands) on 4 vCPUs (AMD EPYC).", "Together these used 5.3 vCPU-minutes."]}}